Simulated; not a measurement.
{"formula": "MgGeAs2", "space_group": "I-42d", "property": "point defect", "of": {"defect": "Ge on As's site"}, "method": {"name": "DD-RSH-CAM supercell at one k-point, with the atoms relaxed from where r²SCAN left them after a search in PBEsol, and corrected for its size, with r²SCAN's changes of energy in a larger supercell of 96 atoms", "program": "VASP 6.6.1, with our DFT code for the band gap and the permittivities, and pydefect 0.10.1 for the correction", "known_error": "This sort of defect wasn't checked systematically, but donors' levels deeper than 0.1 eV were 0.4 eV from measured ones on average, and anion vacancies' 0.2 eV; those tests had no larger supercell and no relaxation in the hybrid."}, "notes": ["Charges from +3 to −1 were calculated, in a supercell of 48 atoms whose images lie 10.9 Å apart. There, at one mean-value k-point, away from Γ, VASP relaxed 28 defect structures with PBEsol, and then, with r²SCAN, the best at each charge that the defect held. A relaxation stops, often at its first step in the second functional, once it is predicted to gain under 4 meV more in the first or 8 meV in the second, and that gain is counted. One that runs out of steps may have up to 50 meV left. The size correction (after Kumagai and Oba) uses a static permittivity of 11.9 to 12.5 by axis.", "Only the nearest neighbours are listed, so longer bonds may be left out.", "The remaining notes are on the crystal's structure and ground state.", "The gap in r²SCAN is typically 20 to 30% too narrow, by our tests."], "caution": "Some of these results are doubtful; see the notes after them.", "values": {"host_band_gap_eV": 1.72, "stable_charges": [1, 0, -1], "transition_levels": [{"charges": "+1/0", "above_valence_band_eV": 0.11, "below_conduction_band_eV": 1.61}, {"charges": "0/-1", "above_valence_band_eV": 0.77, "below_conduction_band_eV": 0.95}], "capture_of_a_carrier": {"charge_before": 0, "captures": "electron", "zero_phonon_line_eV": 0.95, "relaxation_energy_eV": 0.23, "mean_phonon_energy_meV": 28, "huang_rhys_factor": 8.3, "classical_barrier_to_nonradiative_capture_eV": 0.55, "emission_peak_if_radiative_eV": 0.71, "emission_width_at_300_K_eV": 0.27}}, "structure": {"cell": {"a": 5.962, "c": 11.097}, "sites": [["Mg", "4a", 0, 0, 0], ["Ge", "4b", 0, 0, 0.5], ["As", "8d", 0.2752, 0.25, 0.125]], "relaxed_in": "r²SCAN", "starting_structure": "a calculated one from the Materials Project"}, "ground_state": {"method": "r²SCAN", "program": "our DFT code", "energy_above_hull_meV_per_atom": 8, "magnetic_order": "none"}, "notes_on_the_results": {"notes": ["VASP then relaxed the perfect cell and six of the defect's structures in DD-RSH-CAM, on the same lattice. The perfect cell's atoms moved by up to 0.03 Å, which gained 0.04 eV, and the defect's structures were given the same moves beforehand. The valence-band top is the perfect cell's highest level, moved by r²SCAN's step from its k-point to the true top. The gap of 1.72 eV is DD-RSH-CAM's by our DFT code on r²SCAN's structure, plus the 0.03 eV by which relaxing widened it at the cell's k-point. DD-RSH-CAM's share of exact exchange falls from 100% at short range to 10% at long range, which is the inverse of the crystal's electronic permittivity, and is half way between at 0.4 Å.", "With r²SCAN, VASP also relaxed the states that are stable or nearly so in a larger supercell, of 96 atoms whose images lie 13.8 Å apart, and corrected them likewise. That changed their energies by +0.11 eV at +1, −0.03 eV at 0 and −0.01 eV at −1. DD-RSH-CAM wasn't run in that cell, and its energies at those charges are given the same changes.", "As the Fermi level rises through the gap, the defect's charge goes from +1 to 0, then −1. (+1/0) lies 0.11 eV above the valence-band top and 1.61 eV below the conduction-band bottom. (0/−1) lies 0.77 eV above the valence-band top and 0.95 eV below the conduction-band bottom.", "Counting from the valence-band top, the study from r²SCAN's energies, in HSE06's gap of 1.5 eV, has (0/−1) at 0.63 eV. That puts (0/−1) 0.88 eV below HSE06's conduction-band bottom.", "At a charge of −1, it has 2 Ge at 2.41 Å and 2 Mg at 2.59 Å, where As had 2 Ge at 2.43 Å and 2 Mg at 2.63 Å. At a charge of 0, with one unpaired electron and 56% of the atoms' spin on one Ge, it has 2 Ge at 2.44 Å and 2 Mg at 2.68 to 2.75 Å, where As had 2 Ge at 2.43 Å and 2 Mg at 2.63 Å. At a charge of +1, it has 2 Ge at 2.41 to 2.49 Å, 1 Mg at 2.68 Å and 1 As at 2.78 Å, where As had 2 Ge at 2.43 Å and 2 Mg at 2.63 Å (of which 1 Mg is now 3.73 Å away), and lies 0.8 Å off the site.", "At a charge of +3 it can rearrange, but the best such structure that was found misses being stable by 0.73 eV where it comes nearest: it has 1 As at 2.41 Å and 2 Ge at 2.46 to 2.53 Å, where As had 2 Ge at 2.43 Å and 2 Mg at 2.63 Å (of which 2 Mg are now 3.40 to 4.34 Å away), and lies 1.3 Å off the site, and one As atom has moved 0.9 Å towards the defect's site.", "The defect's own relaxation in DD-RSH-CAM gained 0.05 eV at +3, 0.07 eV at +2, 0.04 eV at +1, 0.02 eV at 0 and 0.00 eV at −1.", "At a charge of 0 the defect can capture an electron from the conduction-band bottom, which frees 0.95 eV. The atoms then move, by 2.0 amu^½ Å in mass-weighted distance, and give 0.23 eV to phonons, so the emission peaks at 0.71 eV. Of that relaxation, 0.04 eV is the correction for the cell's size, mostly for the ions' polarisation beyond it. The motion and its forces are only those within the cell. By the forces that set off that motion, the phonons' mean energy is 28 meV, and so the Huang–Rhys factor is 8.3. That makes the band 0.19 eV wide at half its height in the cold, and 0.27 eV at 300 K. The two states' parabolas cross 0.55 eV up, which is the classical barrier to capture without light. Any error in DD-RSH-CAM's gap passes into these energies. Stiff modes rule the phonons' mean energy, so the Huang–Rhys factor is a lower bound. This hybrid's light wasn't checked against measurement.", "The level (+1/0) lies so near the valence-band top that the charge +1 may not be stable."]}, "run_times": {"this_property": ["Our DFT code, r²SCAN DFPT permittivity and Born charges with their ground state (8 atoms, 147 k-points, 8×8×8 k-mesh for the density and further k-points of its own for the field's response): 40 s on 16 vCPUs (AMD EPYC).", "Our DFT code, RPA@r²SCAN dielectric matrix at one q-point with its ground state (8 atoms, 4 k-points, 823 empty bands, 150 eV screening cutoff): 15 s on 16 vCPUs (AMD EPYC).", "Our DFT code, DD-RSH-CAM single point (8 atoms, 75 k-points): 39 s on 16 vCPUs (AMD EPYC).", "Our DFT code, DD-RSH-CAM's screened stand-in single point with band energies (8 atoms, 75 k-points, bands at 5 k-points): 88 s on 16 vCPUs (AMD EPYC).", "Our DFT code, r²SCAN single point (8 atoms, 75 k-points): 8 s on 4 vCPUs (AMD EPYC).", "Our DFT code, HSE06 single point with band energies (8 atoms, 75 k-points, bands at 5 k-points): 66 s on 16 vCPUs (AMD EPYC).", "Our DFT code, r²SCAN single point with band energies (8 atoms, 5×5×5 k-mesh, bands at 4 k-points): 11 s on 4 vCPUs (AMD EPYC).", "Our DFT code, r²SCAN DFPT Γ-point phonons, permittivity and Born charges with their ground state (8 atoms, 147 k-points, 8×8×8 k-mesh for the density and further k-points of its own for the field's response): 7.6 min on 4 vCPUs (Intel Xeon Platinum 8259CL).", "pydefect, finite-size charge corrections, 44 runs: 2 to 4 s each on 4 vCPUs, summing to 1.9 min.", "Its runs, timed or not, include those on the perfect crystal, and the semilocal search for the defect's structures."]}}